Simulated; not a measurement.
{"material": "Pt(001) on MgTiO₃(10−14) (ilmenite structure)", "family": "metal films on oxides and halides", "design": {"metal": "Pt(001)", "substrate": "MgTiO3(10-14)"}, "interface": "Pt(001) on MgTiO₃(10−14) (ilmenite structure)", "metal_structure": "fcc", "model": "A clean film on a clean face, at 0 K. It is strained to a common cell with at least six of its atoms to a layer, and never to a smaller one or a multiple of that, even where the two lattices match, so it usually meets the face at many different sites. The work of adhesion is the work to part them, or twice the metal's surface energy if that is less. The contact angle follows from it by the Young–Dupré equation.", "method": "r²SCAN+rVV10 with PAW at 450 eV, in the DFT code. The learned potential PET-MAD searched for the face's reconstruction and the film's placing, and DFT relaxed the lowest that it found, with the ceramic's lower half held and the film's outer layers rigid. There is no dipole correction. Each material's crystal and surface energy, and an insulator's band edges, were calculated once beforehand, and aren't among this design's timed runs.", "check_against_measurements": {"summary": "The work of adhesion was compared with published wetting, mostly read at second hand (Harding 1970, Ogino 1973, Li 1992, Gladkikh 2015, and others). Nearly all is of liquid drops, whose works were divided by 0.78, the median ratio of the liquids' measured tensions to the calculated surface energies. On 46 pairs, changes were 0.73 J/m² off, against 0.84 for predicting none, but changes of substrate alone were no better than predicting none, and Fe, Co and Ni on silica came out about 1 J/m² too low. So the least change is supported only for a change of metal. A single contact angle, fitted to all pairs, does better, at 0.60. Pairs that reacted in the laboratory were left out, though some are allowed here, such as Ti on MgO. The angle was not scored, and the height and the barrier are unchecked. Three pairs that were found later, on Y₂O₃ and BaTiO₃, were missed by 0.4 to 0.6 J/m², and leave those figures nearly as they are. Only 16 of the listed crystals were compared, so the rest are unchecked, as are films of Sb, Bi and compounds.", "properties": {"work of adhesion": {"bar": "missed, with an error in a change of 0.73 J/m² where at most 0.45 was allowed, and 73% of signs right where 80% were needed", "least_change_taken_as_resolved": "0.8 J/m²"}}, "failed": {"a work of adhesion's change between two substrates": "an error in a change of 0.68 J/m², against a bar of 0.45 and 0.60 for predicting no change"}}, "known_limit": "The work to part is the strained film's, while the metal's surface energy is the unstrained one. The contact angle, the cap on the work of adhesion and any interface energy therefore mix the two, and may be biased where the strain changes the film's area by over 5%, as it does in this cell. The size of that bias wasn't calculated.", "warnings": ["There is no Hubbard U, and no spin unless the metal is a magnet, so electrons that pass to the oxide's cations are poorly described."], "caution": "Some of these results are doubtful; see the notes after them.", "work_of_adhesion_J_per_m2": 1.12, "work_to_part_J_per_m2": 1.12, "work_to_part_before_sides_relax_J_per_m2": 1.59, "work_to_part_by_PET_MAD_J_per_m2": 0.69, "given_back_as_sides_relax_J_per_m2": {"film": 0.16, "ceramic": 0.31}, "contact_angle_degrees": 124, "metal_surface_energy_J_per_m2": 2.5, "ceramic_surface_energy_mean_of_both_faces_J_per_m2": 1.35, "first_layer_above_highest_ceramic_atom_angstrom": 1.71, "first_layer_to_nearest_ceramic_atom": {"Pt–O": {"least_angstrom": 2.02, "mean_angstrom": 2.66, "film_atoms": 16, "film_atoms_near_the_least": 7, "near_means_within_angstrom": 0.35}, "Pt–Mg": {"least_angstrom": 2.75, "mean_angstrom": 3.36, "film_atoms": 16, "film_atoms_near_the_least": 5, "near_means_within_angstrom": 0.35}, "Pt–Ti": {"least_angstrom": 2.91, "mean_angstrom": 3.51, "film_atoms": 16, "film_atoms_near_the_least": 5, "near_means_within_angstrom": 0.35}}, "in_the_top_angstrom_of_a_cell_of_the_bare_face": "3 O and 1 Ti", "area_angstrom2": 112.4, "film_principal_strains": [-0.0365, -0.0539], "angle_as_laid_between_film_shortest_in_plane_bond_and_face_shortest_repeat_degrees": 44.5, "k_mesh": [4, 2, 1], "electron_barrier_with_HSE06_edges_eV": 1.88, "ceramic_HSE06_gap_on_its_mesh_eV": 5.34, "barrier_range_over_the_middle_atoms_eV": 0.27, "barrier_definition": "The bulk's HSE06 conduction edge, lined up on the electrostatic potential at the slab's middle atoms, less the slab's r²SCAN+rVV10 Fermi level. The range is the span of those atoms' line-ups. That span is between single sites of a thin, relaxed slab, and isn't the mean's error. In 173 test designs the innermost atoms alone moved the mean by at most about 0.25 eV.", "bulk_HSE06_and_r2SCAN_edges_seconds_on_16_CPUs": 20, "crystals": ["MgTiO₃ is indexed in R-3, with a = 5.043 Å, c = 13.833 Å, as DFT relaxed it. It started from the Crystallography Open Database's entry 9003758, which PET-MAD relaxed first."], "structure_relaxed_by_PET_MAD": {"cell_angstrom": [[-6.145, 4.172, 0.0], [-8.499, -12.517, 0.0], [0.0, 0.0, 29.538]], "elements": ["O", "O", "O", "O", "O", "O", "O", "O", "O", "Mg", "Mg", "Mg", "Ti", "Ti", "Ti", "Ti", "Ti", "Ti", "Mg", "Mg", "Mg", "O", "O", "O", "O", "O", "O", "O", "O", "O", "O", "O", "O", "O", "O", "O", "O", "O", "O", "Mg", "Mg", "Mg", "Ti", "Ti", "Ti", "Ti", "Ti", "Ti", "Mg", "Mg", "Mg", "O", "O", "O", "O", "O", "O", "O", "O", "O", "O", "O", "O", "O", "O", "O", "O", "O", "O", "Mg", "Mg", "Mg", "Ti", "Ti", "Ti", "Ti", "Ti", "Ti", "Mg", "Mg", "Mg", "O", "O", "O", "O", "O", "O", "O", "O", "O", "O", "O", "O", "O", "O", "O", "O", "O", "O", "Mg", "Mg", "Mg", "Ti", "Ti", "Ti", "Ti", "Ti", "Ti", "Mg", "Mg", "Mg", "O", "O", "O", "O", "O", "O", "O", "O", "O", "Pt", "Pt", "Pt", "Pt", "Pt", "Pt", "Pt", "Pt", "Pt", "Pt", "Pt", "Pt", "Pt", "Pt", "Pt", "Pt", "Pt", "Pt", "Pt", "Pt", "Pt", "Pt", "Pt", "Pt", "Pt", "Pt", "Pt", "Pt", "Pt", "Pt", "Pt", "Pt", "Pt", "Pt", "Pt", "Pt", "Pt", "Pt", "Pt", "Pt", "Pt", "Pt", "Pt", "Pt", "Pt", "Pt", "Pt", "Pt", "Pt", "Pt", "Pt", "Pt", "Pt", "Pt", "Pt", "Pt", "Pt", "Pt", "Pt", "Pt", "Pt", "Pt", "Pt", "Pt"], "positions_angstrom": [[-6.6, -5.894, 5.5], [-3.767, -1.721, 5.5], [-9.433, -10.066, 5.5], [-9.296, -5.127, 6.184], [-6.463, -0.955, 6.184], [-12.129, -9.3, 6.184], [-4.207, -4.221, 6.15], [-1.374, -0.049, 6.15], [-7.04, -8.394, 6.15], [-11.251, -4.447, 6.618], [-8.418, -0.275, 6.618], [-14.084, -8.62, 6.618], [-8.094, -6.502, 6.478], [-5.261, -2.33, 6.478], [-10.927, -10.675, 6.478], [-5.502, -5.304, 6.797], [-2.669, -1.131, 6.797], [-8.335, -9.476, 6.797], [-8.574, -3.455, 7.056], [-5.741, 0.718, 7.056], [-11.407, -7.627, 7.056], [-6.582, -3.632, 7.119], [-3.748, 0.54, 7.119], [-9.414, -7.805, 7.119], [-10.54, -2.712, 7.176], [-7.707, 1.461, 7.176], [-13.373, -6.884, 7.176], [-7.184, -6.106, 8.0], [-4.351, -1.933, 8.0], [-10.017, -10.278, 8.0], [-8.418, -1.578, 8.139], [-5.585, 2.595, 8.139], [-11.251, -5.75, 8.139], [-4.951, -4.915, 8.873], [-2.118, -0.743, 8.873], [-7.784, -9.088, 8.873], [-8.975, -4.065, 8.94], [-6.142, 0.107, 8.94], [-11.808, -8.238, 8.94], [-6.964, -4.394, 9.203], [-4.131, -0.222, 9.203], [-9.797, -8.567, 9.203], [-10.104, -2.263, 9.178], [-7.271, 1.909, 9.178], [-12.937, -6.436, 9.178], [-10.235, -5.245, 9.631], [-7.402, -1.072, 9.631], [-4.57, 3.1, 9.631], [-7.176, -7.305, 9.638], [-4.343, -3.133, 9.638], [-10.009, -11.478, 9.638], [-11.334, -3.472, 9.895], [-8.5, 0.7, 9.895], [-14.166, -7.645, 9.895], [-6.386, -2.596, 9.95], [-3.553, 1.576, 9.95], [-9.219, -6.769, 9.95], [-9.06, -1.806, 10.678], [-6.227, 2.367, 10.678], [-11.893, -5.978, 10.678], [-7.022, -5.563, 10.856], [-4.19, -1.39, 10.856], [-9.855, -9.735, 10.856], [-9.687, -4.775, 11.601], [-6.85, -0.609, 11.603], [-12.525, -8.961, 11.599], [-4.756, -3.886, 11.633], [-1.921, 0.28, 11.637], [-7.574, -8.047, 11.621], [-11.731, -4.224, 11.886], [-8.902, -0.044, 11.867], [-6.069, 4.117, 11.883], [-8.675, -6.296, 11.926], [-5.834, -2.129, 11.944], [-11.503, -10.475, 11.937], [-6.014, -5.063, 12.35], [-3.18, -0.893, 12.345], [-8.823, -9.235, 12.312], [-9.079, -2.979, 12.336], [-6.231, 1.185, 12.328], [-11.913, -7.15, 12.307], [-7.089, -3.31, 12.666], [-4.248, 0.849, 12.665], [-9.927, -7.503, 12.587], [-4.984, -6.594, 12.684], [-2.156, -2.431, 12.662], [-7.8, -10.76, 12.587], [-7.635, -5.805, 13.426], [-4.817, -1.659, 13.449], [-10.497, -10.004, 13.439], [-8.882, -1.217, 13.527], [-6.066, 2.911, 13.541], [-11.758, -5.403, 13.53], [-5.481, -4.604, 14.369], [-2.676, -0.471, 14.355], [-8.349, -8.799, 14.306], [-9.508, -3.734, 14.355], [-6.639, 0.451, 14.345], [-12.316, -7.93, 14.31], [-7.511, -3.998, 14.641], [-4.681, 0.14, 14.662], [-10.351, -8.208, 14.539], [-4.459, -6.181, 14.626], [-1.596, -1.998, 14.594], [-7.293, -10.349, 14.551], [-10.731, -5.018, 15.046], [-7.919, -0.773, 15.016], [-5.103, 3.434, 15.04], [-7.709, -7.058, 15.047], [-4.805, -2.882, 15.17], [-2.009, 1.261, 15.11], [-5.71, -7.278, 15.429], [-2.803, -3.199, 15.43], [-8.526, -11.54, 15.154], [-6.766, -2.222, 15.378], [-3.996, 1.903, 15.423], [-9.68, -6.448, 15.151], [-9.428, -1.539, 15.957], [-6.7, 2.729, 15.988], [-12.376, -5.683, 15.966], [-18.569, -6.417, 17.58], [-15.876, -6.487, 17.813], [-21.351, -10.456, 17.545], [-18.874, -9.167, 17.514], [-16.089, -9.172, 17.747], [-19.667, -3.946, 17.869], [-22.676, -12.914, 17.581], [-20.005, -12.797, 17.87], [-17.616, -11.47, 17.702], [-21.031, -7.648, 17.833], [-25.538, -16.596, 17.705], [-23.184, -15.505, 17.74], [-20.548, -15.481, 17.619], [-24.116, -10.631, 17.836], [-21.903, -17.902, 17.74], [-25.243, -13.702, 17.976], [-20.189, -5.865, 19.826], [-17.588, -5.412, 19.998], [-22.424, -9.032, 19.658], [-19.831, -8.505, 20.056], [-17.254, -8.029, 19.76], [-14.669, -7.437, 20.109], [-24.381, -12.099, 19.954], [-21.782, -11.578, 19.972], [-19.209, -11.057, 19.829], [-16.62, -10.599, 20.055], [-26.658, -15.279, 19.9], [-24.032, -14.746, 20.122], [-21.43, -14.218, 19.847], [-18.82, -13.684, 20.099], [-23.456, -17.334, 19.817], [-20.846, -16.791, 20.019], [-18.668, -6.93, 22.075], [-16.069, -6.409, 22.075], [-20.792, -10.06, 22.075], [-18.194, -9.538, 22.075], [-15.595, -9.017, 22.075], [-19.142, -4.323, 22.075], [-22.917, -13.189, 22.075], [-20.318, -12.668, 22.075], [-17.72, -12.146, 22.075], [-21.266, -7.452, 22.075], [-25.042, -16.318, 22.075], [-22.443, -15.797, 22.075], [-19.844, -15.275, 22.075], [-23.391, -10.581, 22.075], [-21.969, -18.405, 22.075], [-25.516, -13.711, 22.075], [-20.204, -5.887, 24.038], [-17.605, -5.366, 24.038], [-22.329, -9.016, 24.038], [-19.73, -8.495, 24.038], [-17.131, -7.973, 24.038], [-14.533, -7.452, 24.038], [-24.454, -12.146, 24.038], [-21.855, -11.624, 24.038], [-19.256, -11.103, 24.038], [-16.657, -10.581, 24.038], [-26.578, -15.275, 24.038], [-23.98, -14.754, 24.038], [-21.381, -14.232, 24.038], [-18.782, -13.711, 24.038], [-23.506, -17.362, 24.038], [-20.907, -16.84, 24.038]]}, "structure_relaxed_by_DFT": {"cell_angstrom": [[-6.145, 4.172, 0.0], [-8.499, -12.517, 0.0], [0.0, 0.0, 29.538]], "elements": ["O", "O", "O", "O", "O", "O", "O", "O", "O", "Mg", "Mg", "Mg", "Ti", "Ti", "Ti", "Ti", "Ti", "Ti", "Mg", "Mg", "Mg", "O", "O", "O", "O", "O", "O", "O", "O", "O", "O", "O", "O", "O", "O", "O", "O", "O", "O", "Mg", "Mg", "Mg", "Ti", "Ti", "Ti", "Ti", "Ti", "Ti", "Mg", "Mg", "Mg", "O", "O", "O", "O", "O", "O", "O", "O", "O", "O", "O", "O", "O", "O", "O", "O", "O", "O", "Mg", "Mg", "Mg", "Ti", "Ti", "Ti", "Ti", "Ti", "Ti", "Mg", "Mg", "Mg", "O", "O", "O", "O", "O", "O", "O", "O", "O", "O", "O", "O", "O", "O", "O", "O", "O", "O", "Mg", "Mg", "Mg", "Ti", "Ti", "Ti", "Ti", "Ti", "Ti", "Mg", "Mg", "Mg", "O", "O", "O", "O", "O", "O", "O", "O", "O", "Pt", "Pt", "Pt", "Pt", "Pt", "Pt", "Pt", "Pt", "Pt", "Pt", "Pt", "Pt", "Pt", "Pt", "Pt", "Pt", "Pt", "Pt", "Pt", "Pt", "Pt", "Pt", "Pt", "Pt", "Pt", "Pt", "Pt", "Pt", "Pt", "Pt", "Pt", "Pt", "Pt", "Pt", "Pt", "Pt", "Pt", "Pt", "Pt", "Pt", "Pt", "Pt", "Pt", "Pt", "Pt", "Pt", "Pt", "Pt", "Pt", "Pt", "Pt", "Pt", "Pt", "Pt", "Pt", "Pt", "Pt", "Pt", "Pt", "Pt", "Pt", "Pt", "Pt", "Pt"], "positions_angstrom": [[-6.6, -5.894, 5.5], [-3.767, -1.721, 5.5], [-9.433, -10.066, 5.5], [-9.296, -5.127, 6.184], [-6.463, -0.955, 6.184], [-12.129, -9.3, 6.184], [-4.207, -4.221, 6.15], [-1.374, -0.049, 6.15], [-7.04, -8.394, 6.15], [-11.251, -4.447, 6.618], [-8.418, -0.275, 6.618], [-14.084, -8.62, 6.618], [-8.094, -6.502, 6.478], [-5.261, -2.33, 6.478], [-10.927, -10.675, 6.478], [-5.502, -5.304, 6.797], [-2.669, -1.131, 6.797], [-8.335, -9.476, 6.797], [-8.574, -3.455, 7.056], [-5.741, 0.718, 7.056], [-11.407, -7.627, 7.056], [-6.582, -3.632, 7.119], [-3.748, 0.54, 7.119], [-9.414, -7.805, 7.119], [-10.54, -2.712, 7.176], [-7.707, 1.461, 7.176], [-13.373, -6.884, 7.176], [-7.184, -6.106, 8.0], [-4.351, -1.933, 8.0], [-10.017, -10.278, 8.0], [-8.418, -1.578, 8.139], [-5.585, 2.595, 8.139], [-11.251, -5.75, 8.139], [-4.951, -4.915, 8.873], [-2.118, -0.743, 8.873], [-7.784, -9.088, 8.873], [-8.975, -4.065, 8.94], [-6.142, 0.107, 8.94], [-11.808, -8.238, 8.94], [-6.964, -4.394, 9.203], [-4.131, -0.222, 9.203], [-9.797, -8.567, 9.203], [-10.104, -2.263, 9.178], [-7.271, 1.909, 9.178], [-12.937, -6.436, 9.178], [-10.235, -5.245, 9.631], [-7.402, -1.072, 9.631], [-4.57, 3.1, 9.631], [-7.176, -7.305, 9.638], [-4.343, -3.133, 9.638], [-10.009, -11.478, 9.638], [-11.334, -3.472, 9.895], [-8.5, 0.7, 9.895], [-14.166, -7.645, 9.895], [-6.386, -2.596, 9.95], [-3.553, 1.576, 9.95], [-9.219, -6.769, 9.95], [-9.06, -1.806, 10.678], [-6.227, 2.367, 10.678], [-11.893, -5.978, 10.678], [-7.022, -5.563, 10.856], [-4.19, -1.39, 10.856], [-9.855, -9.735, 10.856], [-9.688, -4.777, 11.586], [-6.849, -0.609, 11.586], [-12.524, -8.959, 11.586], [-4.758, -3.888, 11.619], [-1.918, 0.276, 11.618], [-7.576, -8.055, 11.61], [-11.736, -4.226, 11.886], [-8.908, -0.047, 11.864], [-6.072, 4.114, 11.89], [-8.676, -6.302, 11.923], [-5.831, -2.131, 11.939], [-11.501, -10.476, 11.936], [-6.014, -5.062, 12.348], [-3.17, -0.895, 12.34], [-8.822, -9.24, 12.319], [-9.071, -2.991, 12.33], [-6.228, 1.176, 12.323], [-11.906, -7.159, 12.308], [-7.084, -3.313, 12.66], [-4.246, 0.845, 12.649], [-9.925, -7.508, 12.582], [-4.986, -6.6, 12.663], [-2.156, -2.442, 12.649], [-7.799, -10.77, 12.588], [-7.633, -5.812, 13.407], [-4.813, -1.666, 13.433], [-10.495, -10.009, 13.43], [-8.879, -1.229, 13.492], [-6.066, 2.896, 13.516], [-11.763, -5.407, 13.511], [-5.482, -4.628, 14.358], [-2.657, -0.477, 14.326], [-8.34, -8.82, 14.299], [-9.503, -3.74, 14.316], [-6.634, 0.439, 14.319], [-12.31, -7.939, 14.287], [-7.516, -4.006, 14.664], [-4.671, 0.132, 14.649], [-10.35, -8.217, 14.566], [-4.462, -6.212, 14.604], [-1.606, -2.02, 14.585], [-7.285, -10.374, 14.55], [-10.734, -5.023, 15.016], [-7.914, -0.79, 14.968], [-5.103, 3.412, 15.008], [-7.702, -7.071, 15.012], [-4.82, -2.893, 15.139], [-2.004, 1.254, 15.104], [-5.707, -7.321, 15.38], [-2.813, -3.222, 15.384], [-8.52, -11.573, 15.124], [-6.769, -2.221, 15.349], [-3.999, 1.898, 15.387], [-9.665, -6.442, 15.107], [-9.413, -1.552, 15.915], [-6.679, 2.671, 15.97], [-12.342, -5.712, 15.953], [-18.582, -6.418, 17.572], [-15.905, -6.475, 17.764], [-21.329, -10.476, 17.546], [-18.893, -9.132, 17.446], [-16.148, -9.13, 17.665], [-19.682, -3.915, 17.795], [-22.692, -12.9, 17.589], [-20.044, -12.823, 17.821], [-17.687, -11.454, 17.633], [-21.094, -7.659, 17.797], [-25.532, -16.612, 17.652], [-23.2, -15.486, 17.626], [-20.551, -15.518, 17.602], [-24.122, -10.629, 17.793], [-21.973, -17.886, 17.681], [-25.266, -13.746, 17.903], [-20.218, -5.853, 19.753], [-17.613, -5.397, 19.967], [-22.403, -9.003, 19.657], [-19.78, -8.49, 20.012], [-17.21, -8.013, 19.755], [-14.626, -7.421, 20.06], [-24.41, -12.106, 19.906], [-21.821, -11.57, 19.962], [-19.239, -11.053, 19.776], [-16.632, -10.597, 20.012], [-26.631, -15.28, 19.84], [-23.99, -14.748, 20.064], [-21.396, -14.218, 19.825], [-18.788, -13.668, 20.053], [-23.468, -17.329, 19.789], [-20.855, -16.811, 19.985], [-18.664, -6.92, 22.019], [-16.066, -6.398, 22.019], [-20.789, -10.049, 22.019], [-18.19, -9.528, 22.019], [-15.592, -9.006, 22.019], [-19.138, -4.312, 22.019], [-22.914, -13.179, 22.019], [-20.315, -12.657, 22.019], [-17.716, -12.136, 22.019], [-21.263, -7.442, 22.019], [-25.038, -16.308, 22.019], [-22.44, -15.786, 22.019], [-19.841, -15.265, 22.019], [-23.388, -10.571, 22.019], [-21.966, -18.394, 22.019], [-25.512, -13.7, 22.019], [-20.201, -5.877, 23.982], [-17.602, -5.355, 23.982], [-22.325, -9.006, 23.982], [-19.727, -8.485, 23.982], [-17.128, -7.963, 23.982], [-14.529, -7.442, 23.982], [-24.45, -12.136, 23.982], [-21.851, -11.614, 23.982], [-19.253, -11.092, 23.982], [-16.654, -10.571, 23.982], [-26.575, -15.265, 23.982], [-23.976, -14.743, 23.982], [-21.377, -14.222, 23.982], [-18.779, -13.7, 23.982], [-23.502, -17.351, 23.982], [-20.903, -16.83, 23.982]]}, "notes_on_the_results": {"warnings": ["The first layer's atoms have moved sideways against one another by 0.5 Å in rms, so that layer has turned or rearranged under the rest of the film, and the results are for that structure. In PET-MAD this placing takes 0.69 J/m² to part, against a median of 0.66 for all 16."]}, "run_times": ["search of a film's placings with PET-MAD (184 atoms): 242 s on 16 vCPUs (AMD EPYC).", "r²SCAN+rVV10 relaxation of a slab, 5 runs (64 to 184 atoms): 54 to 882 s each on 16 vCPUs (AMD EPYC).", "r²SCAN+rVV10 levels of a slab (184 atoms): 211 s on 16 vCPUs (AMD EPYC)."]}